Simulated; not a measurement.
{"title": "Ni dissolved in Mo₃Al", "series": ["Guests in Mo₃Al, on the Al site", "Guests in Mo₃Al, on the Mo site", "Ni in intermetallic compounds, on a host atom's site"], "method": "Plane-wave PAW DFT in our DFT code, in a neutral periodic cell of the ideal crystal, of fixed size, at 0 K, with no zero-point energy or spin–orbit coupling. The learned potential PET-MAD-S 1.6 proposed starting structures, and gives none of the values. r²SCAN relaxed them with quicker settings: a 2×2×2 k-mesh, a smearing of 0.2 eV, coarser grids, larger cores for a host's late metals, and plane waves that fade out around 390 eV. r²SCAN's energies are single points at those structures, on a 5×5×5 mesh (interpolated from a coarser one) with that cutoff at 510 eV and a search for lower electronic and magnetic states, and are extrapolated from a smearing of 0.1 eV to none. PBEsol, RPBE and optB86b-vdW gave single points on the coarse mesh, with spin only where r²SCAN has moments and with those structures stretched to each one's own lattice, and take r²SCAN's correction for the mesh.", "definitions": "A solution energy is that of putting one guest atom in the crystal, and is positive where that costs energy. The guest comes from face-centred cubic Ni, whose atoms' moments, in μB, are 0.7 in r²SCAN, 0.6 in PBEsol, 0.7 in RPBE and 0.6 in optB86b-vdW. A removed host atom goes to a reservoir at either of two limits. Each is where the host meets that pure element (body-centred cubic Mo; face-centred cubic Al) or, if that comes first, where the other element's vacancies cost nothing. Each method has its own limits, which are named as in r²SCAN. These are outer bounds, which ignore antisites, the host's other compounds and any that the guest would form. A relaxation volume is by how much the defect would swell a free crystal, from the cell's pressure. The strain energy is roughly what that swelling would take off the solution energy, and hasn't been taken off. A route's highest saddle includes the making of any vacancy, and so is its activation energy in equilibrium, along its easiest direction. Routes and sites that aren't listed aren't compared, and may be lower.", "known_errors": "These solution energies haven't been checked against measurements. In compounds, activation energies were on average 51% off the measured ones, and 9 of 10 were too high. That misses our mark for the values. In tests, a final mesh 1.6 times as dense moved 9 solution energies by 0.03 eV on average (0.9% of their size, and 0.06 eV at most). Cells of twice the size moved 15 solution energies by 0.05 eV on average (1.4% of their size, and 0.19 eV at most). VASP in our DFT code's place moved 9 solution energies by 0.01 eV on average (0.3% of their size, and 0.03 eV at most).", "doubts": ["Some of these results are doubtful; see the notes after them."], "host": {"name": "Mo₃Al", "structure": "Cr₃Si type (A15)", "space_group": "Pm-3n (223)", "r²SCAN lattice constants, Å": [4.947, 4.947, 4.947], "r²SCAN bulk modulus, GPa": 235, "supercell": "128 sites, at least 13.99 Å from their images", "formation energy, eV per atom": {"r²SCAN": -0.26, "PBEsol": -0.24, "RPBE": -0.23, "optB86b-vdW": -0.23}, "r²SCAN mean Bader charges, e": {"Mo": -0.39, "Al": 1.17}, "r²SCAN chemical potentials, in eV from the pure elements'": {"Mo-rich": {"Mo": 0.0, "Al": -1.03}, "Al-rich": {"Mo": -0.34, "Al": 0.0}}}, "sites": {"on the Mo site": {"solution energy, eV": {"against pure Mo": {"r²SCAN": 1.25, "PBEsol": 1.15, "RPBE": 1.04, "optB86b-vdW": 1.1}, "Mo-rich": {"r²SCAN": 1.25, "PBEsol": 1.15, "RPBE": 1.04, "optB86b-vdW": 1.1}, "Al-rich": {"r²SCAN": 0.91, "PBEsol": 0.83, "RPBE": 0.73, "optB86b-vdW": 0.8}}, "agreement": "r²SCAN, PBEsol, RPBE and optB86b-vdW put its value against pure Mo from 1.04 to 1.25 eV, a spread of 17% of r²SCAN's value.", "in r²SCAN": {"guest's nearest atoms' distances, Å": {"Mo": [2.49, 2.5, 3.03, 3.03, 3.04, 3.04, 3.04, 3.04, 3.04, 3.04], "Al": [2.7, 2.7, 2.71, 2.71]}, "guest's Bader charge, e": -0.64, "guest's Bader volume, Å³": 14.5, "guest's moment, μB": 0.0, "relaxation volume, Å³": -3.0, "those distances in the perfect crystal, Å": {"Mo": [2.47, 2.47, 3.03, 3.03, 3.03, 3.03, 3.03, 3.03, 3.03, 3.03], "Al": [2.77, 2.77, 2.77, 2.77]}, "guest's distance from the site, Å": 0.0, "largest move of a host atom, Å": 0.06, "strain energy of the fixed cell, eV": 0.0, "atoms around the guest (x y z from it, Å)": "Mo 2.49 0.00 0.00; Mo -2.50 0.00 0.00; Al -1.21 0.00 -2.42; Al 1.20 2.42 0.00; Al 1.20 -2.43 0.00; Al -1.20 0.00 2.43; Mo 1.25 1.23 -2.47; Mo 1.25 -1.24 -2.47; Mo -1.25 2.47 -1.23; Mo -1.26 2.47 1.24; Mo 1.25 -1.23 2.48; Mo -1.26 -2.48 1.24; Mo 1.25 1.23 2.48; Mo -1.26 -2.48 -1.23"}}, "on the Al site": {"solution energy, eV": {"against pure Al": {"r²SCAN": 1.31, "PBEsol": 1.09, "RPBE": 1.09, "optB86b-vdW": 1.07}, "Mo-rich": {"r²SCAN": 0.28, "PBEsol": 0.13, "RPBE": 0.16, "optB86b-vdW": 0.16}, "Al-rich": {"r²SCAN": 1.31, "PBEsol": 1.09, "RPBE": 1.09, "optB86b-vdW": 1.07}}, "agreement": "r²SCAN, PBEsol, RPBE and optB86b-vdW put its value against pure Al from 1.07 to 1.31 eV, a spread of 18% of r²SCAN's value.", "in r²SCAN": {"guest's nearest atoms' distances, Å": {"Mo": [2.73, 2.73, 2.73, 2.73, 2.73, 2.73, 2.73, 2.74, 2.74, 2.74, 2.74, 2.74]}, "guest's Bader charge, e": -0.57, "guest's Bader volume, Å³": 12.8, "guest's moment, μB": 0.0, "relaxation volume, Å³": -2.9, "those distances in the perfect crystal, Å": {"Mo": [2.77, 2.77, 2.77, 2.77, 2.77, 2.77, 2.77, 2.77, 2.77, 2.77, 2.77, 2.77]}, "guest's distance from the site, Å": 0.0, "largest move of a host atom, Å": 0.04, "strain energy of the fixed cell, eV": 0.0, "atoms around the guest (x y z from it, Å)": "Mo 2.44 1.24 0.00; Mo 1.24 0.00 -2.44; Mo 0.00 2.44 -1.24; Mo 2.44 -1.24 0.00; Mo 0.00 2.44 1.24; Mo 1.24 0.00 2.44; Mo -2.44 1.24 0.00; Mo 0.00 -2.44 1.24; Mo -1.24 0.00 2.44; Mo -1.24 0.00 -2.44; Mo 0.00 -2.44 -1.24; Mo -2.44 -1.24 0.00"}}}, "compared": {"Mo-rich": {"lowest of these sites": {"r²SCAN": "Al site", "PBEsol": "Al site", "RPBE": "Al site", "optB86b-vdW": "Al site"}, "each route's highest saddle over the guest on its lowest site, eV": {"by Mo vacancies": {"r²SCAN": 6.74, "PBEsol": 6.76, "RPBE": 6.17, "optB86b-vdW": 6.44}}}, "Al-rich": {"lowest of these sites": {"r²SCAN": "Mo site", "PBEsol": "Mo site", "RPBE": "Mo site", "optB86b-vdW": "Mo site"}, "each route's highest saddle over the guest on its lowest site, eV": {"by Mo vacancies": {"r²SCAN": 5.43, "PBEsol": 5.42, "RPBE": 4.98, "optB86b-vdW": 5.19}}}}, "notes_on_the_results": {"doubts": ["The route by Mo vacancies has doubts, which its own record lists."]}, "run_times": ["r²SCAN relaxation of the perfect supercell, in our DFT code (128 atoms): 73 s on 16 vCPUs (AMD EPYC).", "r²SCAN single points at the full cutoff, on the fine mesh with a search for lower electronic states, and on the coarse mesh, in our DFT code, 3 runs (128 atoms): 47 to 53 s each on one H100.", "single points in PBEsol, RPBE, optB86b-vdW, in our DFT code, 3 runs (128 atoms): 13 s each on one H100.", "relaxations of a reference crystal or molecule in each functional, in our DFT code, 8 runs (1 to 8 atoms): 6 to 29 s each on 8 vCPUs (AMD EPYC, Intel Xeon).", "a search for single sites' forms with the learned potential PET-MAD-S 1.6, which only proposes structures, 2 runs (128 atoms): 79 to 91 s each on 4 vCPUs (Intel Xeon).", "r²SCAN relaxations of one site, in our DFT code, 2 runs (128 atoms): 373 to 481 s each on 8 vCPUs (AMD EPYC 9755)."]}